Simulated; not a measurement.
{"property": "binding energies and charge levels of a defect pair", "host": "wurtzite GaN", "formula": "GaN", "space_group": "P6_3mc", "defect": "P on a site of N next to an interstitial H", "symbol": "P_N–H_i", "method": "The defects' values and the gaps are calculated by DFT, and not measured. The main ones are the hybrid HSE06's, with r²SCAN's beside them where those were obtained. The program is the DFT code, a plane-wave PAW code, at 420 eV, with one mean-value k-point in each supercell. In every functional the cell is held at r²SCAN's lattice, and the host's sites and the distances between them are r²SCAN's. At each charge r²SCAN relaxed many starts in the small cell (sites, bonds made or broken, spins and random moves), and the best of those in the main cell. HSE06 then relaxed the best few at the charges that might be stable, with further starts where a carrier might settle on one atom. Charged cells have Kumagai and Oba's correction (Phys. Rev. B 89, 195205), by our own code, with the static permittivity. Band edges are the perfect crystal's in the same functional, a hybrid's from a coarse mesh plus r²SCAN's change to a fine one, and they aren't shifted to the measured gap. As a check of the size, r²SCAN's lowest structures were relaxed again in the large cell. There is no spin–orbit coupling, dispersion term or vibrational energy. Each run's spin is collinear and fixed. Open shells with no net spin were tried only on dangling bonds in a covalent crystal, or where some moments had turned over by themselves. Holes on separate anions were mostly tried only with parallel spins, so their net spin is undecided.", "known_error": "Against 60 measured levels of pairs, most of them in Si and none a deep one in an oxide, this method's HSE06 missed by 0.09 eV on average and by at most 0.42, so close levels or spins may be in the wrong order, and 14 of the 60 came out metastable or at or beyond a band's edge. Against 18 measured binding energies HSE06 missed by 0.21 eV on average and by at most 0.74, nearly always binding too strongly. Other functionals' values weren't checked against measurements. Levels in wide-gap oxides and nitrides are probably less sure, since they move with the share of exact exchange. The large cell moved about 95% of r²SCAN's levels and bindings by 0.09 eV or less, though it tends to move a layered host's further. Searching 61 defects again, with three times the random moves, found a lower state in HSE06 for 5 of them, by 0.2 to 0.5 eV, and at 7 of 183 stable charges.", "definitions": "The two parts are nearest neighbours of their kinds of site, and an interstitial lies beside its partner or on an atom beside it. A binding energy is the separate parts' energy less the pair's, so it's positive where they attract. At a fixed charge the parts share it in the cheapest way that their counted states allow, which may leave a hole (h⁺) or an electron (e⁻) to the crystal. At a given Fermi level each has its own stable charge, and electrons come and go at that level. A neutral defect is the lowest of its neutral state and its charged ones with their carriers given to the crystal, at the band's edge or self-trapped. Each charge has the lowest sites, shape and spin that were found for it, so a level may join states on unlike sites. Levels are thermodynamic. Stable charges, structures and unlabelled values are HSE06's. A level at or just beyond an edge is of a localised state, and may lie inside the real gap, above all where HSE06's is too narrow. Another functional's values are for the same charges, from its own valence band, and may lie outside its own gap. They're left out where no such state was obtained in it, or its lowest isn't counted. A state isn't counted if a carrier has over 30% of its weight spread on the far half of the atoms, so shallow, hydrogen-like levels are missing, and such a donor or acceptor shows as charged across the gap. Nor is one in which the host breaks down at an extreme charge, by joining its anions with more holes than the parts bring or by further atoms leaving their sites, though most that have a milder charge's shape do count, as do most pairs with v_O at +2. Such states weren't searched in full. A state's energy is its cell's less the perfect cell's, with its electrons exchanged at the valence band's top and no reservoir for its atoms. Its nearest atoms are in Å from its middle. An atom's moment is the spin in its share of the cell, which can be a neighbour's dangling bond's. A small v is a vacancy.", "notes_with_values_in_HSE06_unless_they_name_another_method": [], "band_gap_eV": {"HSE06": 3.2, "r2SCAN": 2.35}, "binding_energies": {"at_fixed_charge": [{"reaction": "P_N(0) + H_i(+1) → P_N–H_i(+1)", "binding_eV": {"HSE06": 0.03, "r2SCAN": 0.04, "r2SCAN_in_the_large_cell": 0.07}}, {"reaction": "P_N(0) + H_i(-1) → P_N–H_i(-1)", "binding_eV": {"HSE06": 0.35, "r2SCAN": 0.34, "r2SCAN_in_the_large_cell": 0.36}}], "by_fermi_level_in_HSE06": [{"fermi_level": "the valence band's top", "reaction": "P_N(+1) + H_i(+1) + e⁻ → P_N–H_i(+1)", "binding_eV": {"HSE06": -0.13}}, {"fermi_level": "mid-gap", "reaction": "P_N(0) + H_i(+1) → P_N–H_i(+1)", "binding_eV": {"HSE06": 0.03}}, {"fermi_level": "the conduction band's bottom", "reaction": "P_N(0) + H_i(-1) → P_N–H_i(-1)", "binding_eV": {"HSE06": 0.35}}], "between_neutral_defects_in_HSE06": {"binding_eV": {"HSE06": 0.03}, "with_their_carriers_in_the_crystal": ["P_N–H_i(+1)", "H_i(+1)"]}}, "stable_charges_in_HSE06": [1, -1], "charge_transition_levels": [{"transition": "(+1/-1)", "above_valence_band_eV": {"HSE06": 2.67, "r2SCAN": 2.07, "r2SCAN_in_the_large_cell": 2.07}, "below_conduction_band_in_HSE06_eV": 0.52}], "levels_of_metastable_charges_between": [{"transition": "(0/-1)", "above_valence_band_eV": {"HSE06": 2.09, "r2SCAN": 1.55}, "below_conduction_band_in_HSE06_eV": 1.11}], "parts_alone": {"P_N": {"stable_charges_in_HSE06": [1, 0], "charge_transition_levels": [{"transition": "(+1/0)", "above_valence_band_eV": {"HSE06": 0.16, "r2SCAN": -0.08, "r2SCAN_in_the_large_cell": -0.07}, "below_conduction_band_in_HSE06_eV": 3.04}]}, "H_i": {"stable_charges_in_HSE06": [1, -1], "charge_transition_levels": [{"transition": "(+1/-1)", "above_valence_band_eV": {"HSE06": 2.83, "r2SCAN": 2.22, "r2SCAN_in_the_large_cell": 2.22}, "below_conduction_band_in_HSE06_eV": 0.37}], "levels_of_metastable_charges_between": [{"transition": "(0/-1)", "above_valence_band_eV": {"HSE06": 2.01, "r2SCAN": 1.48}, "below_conduction_band_in_HSE06_eV": 1.18}]}}, "states": [{"method": "HSE06", "charge": 3, "stable_for_fermi_levels_eV": null, "net_spin_μB": 0, "structure": "One P lies 0.78 Å from a 4-fold site of N, with 1 H at 1.44 Å, 1 N at 1.76 Å and 3 Ga at 2.26 to 2.45 Å. One H lies between the sites, with 1 P at 1.44 Å and 2 Ga at 1.97 to 2.19 Å. Those two atoms are 1.44 Å apart. Of the host's other atoms, these have drawn apart: Ga–N from 1.95 to 3.06 Å.", "energy_eV": {"HSE06": -385.83}, "of_which_Kumagai_Oba_correction_eV": 1.608}, {"method": "HSE06", "charge": 2, "stable_for_fermi_levels_eV": null, "net_spin_μB": 1, "structure": "One H lies between the sites, with 1 N at 1.03 Å. One P lies on a 4-fold site of N, with 1 H at 2.17 Å and 4 Ga at 2.26 to 2.31 Å. Those two atoms are 2.17 Å apart. Its largest moments, in μB, are 0.36 on P.", "energy_eV": {"HSE06": -386.331}, "of_which_Kumagai_Oba_correction_eV": 0.77}, {"method": "HSE06", "charge": 1, "stable_for_fermi_levels_eV": [0.0, 2.67], "net_spin_μB": 0, "structure": "One H lies between the sites, with 1 N at 1.01 Å. One P lies on a 4-fold site of N, with 4 Ga at 2.18 to 2.26 Å and 1 H at 2.35 Å. Those two atoms are 2.35 Å apart. Of the host's other atoms, these have drawn apart: Ga–N from 1.95 to 2.79 Å.", "energy_eV": {"HSE06": -386.584}, "of_which_Kumagai_Oba_correction_eV": 0.239, "nearest_atoms": ["H -0.01 -0.74 0.91", "P 0.01 0.74 -0.91", "N 0.00 -1.06 1.88", "Ga 0.01 -1.44 -0.88", "Ga 0.00 0.86 2.37", "Ga 1.83 1.77 -0.20", "Ga -1.82 1.77 -0.20", "Ga 0.01 0.75 -3.17", "Ga -1.64 -2.03 2.31", "Ga 1.64 -2.03 2.31"], "next_state_found": {"method": "HSE06", "higher_by_eV": {"HSE06": 0.03}, "net_spin_μB": 0, "structure": "One P lies on a 4-fold site of N, with 4 Ga at 2.20 to 2.24 Å and 1 H at 2.22 Å. One H lies between the sites, with 1 N at 1.03 Å. Those two atoms are 2.22 Å apart."}}, {"method": "HSE06", "charge": 0, "stable_for_fermi_levels_eV": null, "net_spin_μB": 1, "structure": "One H lies between the sites, with 1 P at 1.69 Å, 3 Ga at 2.09 to 2.23 Å and 3 N at 2.31 to 2.50 Å. One P lies on a 4-fold site of N, with 1 H at 1.69 Å and 4 Ga at 2.22 to 2.27 Å. Those two atoms are 1.69 Å apart. Its largest moments, in μB, are 0.36 on H, 0.16 on P and 0.13 on Ga.", "energy_eV": {"HSE06": -383.328}, "of_which_Kumagai_Oba_correction_eV": 0}, {"method": "HSE06", "charge": -1, "stable_for_fermi_levels_eV": [2.67, 3.2], "net_spin_μB": 0, "structure": "One P lies on a 4-fold site of N, with 4 Ga at 2.21 to 2.26 Å. One H lies between the sites, with 3 Ga at 1.64 to 1.91 Å. Those two atoms are 3.90 Å apart.", "energy_eV": {"HSE06": -381.237}, "of_which_Kumagai_Oba_correction_eV": 0.088, "nearest_atoms": ["P -1.58 -0.91 -0.68", "H 1.58 0.91 0.68", "Ga 0.27 0.15 0.07", "Ga 3.09 -0.01 -0.04", "Ga 1.54 2.68 -0.04", "Ga -1.67 -3.00 0.02", "Ga -3.44 0.06 0.02", "Ga -1.66 -0.96 -2.90", "N 3.15 -0.07 1.94", "N 1.51 2.77 1.94", "N 3.18 1.83 -0.76", "N -0.10 -0.05 2.03", "N -0.09 1.91 -0.77", "N 1.62 -1.04 -0.77", "Ga 3.09 1.79 2.53", "Ga 1.53 -0.96 2.56", "Ga -0.07 1.80 2.56"], "next_state_found": {"method": "HSE06", "higher_by_eV": {"HSE06": 0.3}, "net_spin_μB": 0, "structure": "One H lies between the sites, with 3 Ga at 1.78 to 2.11 Å. One P lies on a 4-fold site of N, with 4 Ga at 2.19 to 2.22 Å and 1 H at 2.31 Å. Those two atoms are 2.31 Å apart."}}], "search": {"charges_tried": [-3, -2, -1, 0, 1, 2, 3], "r2SCAN_relaxations_in_the_small_cell": 392, "r2SCAN_relaxations_in_the_main_cell": 43, "HSE06_relaxations": 18}, "host_crystal": {"lattice": "relaxed in r²SCAN", "primitive_cell_Å": ["3.1830 0.0000 0.0000", "-1.5915 2.7566 0.0000", "0.0000 0.0000 5.1833"], "atoms_Å": ["Ga 0.0000 1.8377 0.0001", "Ga 1.5915 0.9189 2.5917", "N 0.0000 1.8377 1.9530", "N 1.5915 0.9189 4.5447"], "static_permittivity_in_r2SCAN_xx_yy_zz": [9.6, 9.6, 10.6], "supercells": {"small": {"atoms": 72, "nearest_image_Å": 9.9}, "main": {"atoms": 156, "nearest_image_Å": 12.6, "matrix": [[3, -1, 1], [-2, -3, 2], [1, -2, -2]], "k_point": [0.23, 0.27, 0.25]}, "large": {"atoms": 312, "nearest_image_Å": 16.4}}}, "run_times": ["search of many r²SCAN relaxations, four at a time, in the small cell, 10 runs (72 to 73 atoms): 598 to 1,285 s each on 16 vCPUs (AMD EPYC, Intel Xeon).", "r²SCAN relaxation, in the main cell, 44 runs: 49 to 284 s each on 8 vCPUs (AMD EPYC, Intel Xeon).", "HSE06 band edges, in the primitive cell (4 atoms): 11 s on 32 vCPUs (AMD EPYC).", "r²SCAN band edges, in the primitive cell, 2 runs (4 atoms): 6 to 9 s each on 32 vCPUs (AMD EPYC).", "HSE06 relaxation, in the main cell, 19 runs: 6 to 18 s each on one H100.", "r²SCAN relaxation, in the large cell: 58 s on 32 vCPUs (AMD EPYC).", "r²SCAN relaxation, in the large cell, 2 runs: 5 to 6 s each on one H100."]}